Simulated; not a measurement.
{"formula": "NbNi4Pd", "space_group": "F-43m", "property": "magnetic ground state among collinear orders", "method": {"name": "r²SCAN", "program": "dft", "known_error": "On metals of V to Ni other than oxides and halides in our tests, it told rightly whether a magnet has a net moment or is an antiferromagnet in 82 of 96, made strong magnets' net moments 14% too large on average, and gave moments to 13 of 22 that have no magnetic order. Its competing phases and elements may have used any of our builds. Put on one zero, their energies agreed within 0.13 meV per atom in nine of ten, but about one magnetic run in fifty ended in another state."}, "notes": ["The moments are spins alone, and a site's is that within a sphere whose radius is about 0.4 of its atom's shortest bond.", "Moments that are too large can reverse the polarisation's sign, as they do in iron.", "In our tests r²SCAN made most magnetic metals' net moments too large, a few by over half. A weak moment can be several times too large, and even a large one may not be real."], "caution": "Some of these results are doubtful; see the notes after them.", "values": {"magnetic_order": "ferromagnetic", "kind_of_order_is_decided_in_this_method": false, "net_moment_μB_per_formula_unit": 0.85, "magnetisation_T": 0.14, "site_moments_μB": {"Nb": -0.08, "Ni": 0.27}, "spin_polarisation_at_fermi_level_percent": -16, "list_of_orders": [{"order": "parallel spins", "energy_meV_per_magnetic_atom": 0}, {"order": "no moments", "energy_meV_per_magnetic_atom": 2.8}]}, "structure": {"cell": {"a": 6.629}, "sites": [["Nb", "4a", 0, 0, 0], ["Ni", "16e", 0.6247, 0.6247, 0.6247], ["Pd", "4c", 0.25, 0.25, 0.25]], "relaxed_in": "r²SCAN", "starting_structure": "a calculated one from the Alexandria database"}, "ground_state": {"method": "r²SCAN", "program": "dft", "energy_above_hull_meV_per_atom": 0}, "notes_on_the_results": {"notes": ["By their coarse meshes of k-points, the list's energies can be several meV off.", "The polarisation is averaged over about 0.1 eV, and is negative since it favours the minority spin.", "The magnetic order is undecided, since the lowest states are too close to rank with confidence. One of them has no moments, and the values are for another. DFT often gives a metal weak moments that the real one lacks, so this one's may not be real.", "This is the lowest state found from eight collinear starts. The list's distances and energies, per Ni, are from rougher runs with fewer k-points, on the structure relaxed from parallel spins. With the full k-points, and relaxed only where that promised a gain, the best other state lies 2.0 meV per Ni higher."]}}